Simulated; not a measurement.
{"material": "A free film of α (corundum, R-3c) Ga2O3 with (10-10) faces, 9 layers of cations thick, at its crystal's own lattice, bare", "series": ["A free film of α (corundum, R-3c) Ga2O3 with (10-10) faces, at its crystal's own lattice, bare. What changes is the thickness.", "A free film of a compound in the phase α (corundum, R-3c) with (10-10) faces, 9 layers of cations thick, at its crystal's own lattice, bare. What changes is the compound."], "method": "Plane-wave PAW DFT in VASP 6.6.1, with static nuclei and a 600 eV cutoff, on a neutral periodic film of Ga36O54 with 14 Å of vacuum and a dipole correction. It was cut from the crystal's r²SCAN+rVV10 structure (indexed on a cell of 4.991, 4.991 and 13.437 Å at 90.0°, 90.0° and 120.0°), with a face of 4.991 × 13.437 Å at 90.0°. Energies are on a 3×1 k-mesh that is shifted off Γ. Levels are on a 4×2 one with Γ, which can miss a band's edge, and so are HSE06's energies, as differences from r²SCAN+rVV10's. One-shot HSE06 is HSE06's energy and levels on r²SCAN+rVV10's orbitals, without self-consistency. There is no vibrational energy, substrate or electrode. The learned potential PET-MAD, with an electrostatic term of ours, relaxed 839 arrangements of a face on 3 cuts of the crystal, with the inside held, and then 66 whole films. It also relaxed 12 starts made from the forms that like films take at another thickness or strain, in a smaller cell or in a like compound. This film comes from such a start. With steps from PET-MAD, r²SCAN+rVV10 relaxed 8 structures, and this is the lowest that keeps the phase. The others ended +0.01, +0.04, +0.05, +0.05, +0.08, +0.08 and +0.17 eV from it. No larger cell was searched, and no other phase unless this film or a like one fell into it. Every atom was free, with no symmetry. The other functionals' values are single points on that structure and on its crystal's. By our own marks, a film keeps its phase if at most a twentieth of its middle layers' bonds break, as few are new, and as vectors they lie within 0.35 Å of the crystal's on average. A bond that moves by over 1.2 Å counts as broken.", "known_errors": ["r²SCAN+rVV10's bare surface energies, as means over Wulff shapes, against 17 measured on oxides, nearly all by calorimetry on powders: 28% off on average (our mark is 25%), and 7 are too large in size; the changes between them are 79% off (mark 50%), and 37 of 49 go the right way. This missed our marks. The measurements disagree too: monoclinic ZrO2 has 3.45 J/m² by its heat of solution (Radha et al., 2009), and 1.93 by that of adsorbing water (Drazin and Castro, 2015).", "r²SCAN+rVV10's shifts of the outer atoms, against 18 from diffraction on TiO2, Al2O3, MgO and ZnO: 64% off on average (our mark is 40%), and 12 are too large in size; 16 of 18 have the right sign. This missed our marks.", "The crystals' ionisation energies in HSE06, one-shot or self-consistent, against 9 from photoemission on oxides and GaN: 7% off on average (our mark is 10%), and 3 are too large in size; the changes between them are 71% off (mark 50%), and 24 of 27 go the right way. This missed our marks.", "A search with twice the effort, from another seed, found a lower form, by over 0.02 J/m², in 0 of 40 bare films that keep their phase. The largest gain was 0.00 J/m², or 0% of their mean surface energy.", "The records give the forms so found, but a film with no such start may have missed as much.", "In PBEsol, Quantum ESPRESSO's energies for each area differ from VASP's by 1.1% on average, in 82 of our bare films.", "On average over the 11 of our bare Ga2O3 films that had both, one-shot HSE06 differs from self-consistent HSE06 by 0.3% in the energy for each area, +0.09 eV (+1.2%) in the ionisation energy and +0.02 eV (+0.5%) in the gap."], "thickness_at_the_crystal's_density_nm": 1.3, "r²SCAN+rVV10_phase": "Of the 120 bonds that its middle has as cut, it has broken 0, and it has made 0 new. As vectors they lie 0.11 Å from the crystal's. The coordination there is 5.7. So it keeps its phase.", "energies": {"about": "The film's energy over that of its crystal, for the area of its two faces, so it's their mean.", "surface_energy_J_per_m2": {"r²SCAN+rVV10": 2.033, "r²SCAN": 1.759, "PBEsol": 1.595, "LDA": 1.886, "one-shot HSE06": 1.555, "spread_as_percent_of_the_main_value": 24}, "the_compound's_usual_phase": "β (C2/m)", "the_film's_energy_over_that_phase's_crystal_meV_per_cation": {"r²SCAN+rVV10": 471.4, "r²SCAN": 437.5, "PBEsol": 395.5, "LDA": 432.3, "one-shot HSE06": 434.0}, "its_own_crystal's_part_of_that_meV_per_cation": {"r²SCAN+rVV10": -1.3, "r²SCAN": 28.6, "PBEsol": 24.7, "LDA": -6.1, "one-shot HSE06": 72.4}}, "r²SCAN+rVV10_stress": {"about": "The film's stress beyond its crystal's, as the mean of its two faces. It's positive where a face would shrink, and x is along the cell's first axis.", "surface_stress_N_per_m": {"xx": 1.64, "yy": 1.51, "xy": 0.05}}, "levels_eV": {"the_top's_vacuum_over_the_bottom's": {"r²SCAN+rVV10": 0.0, "r²SCAN": 0.0, "PBEsol": 0.0, "LDA": 0.0}, "about_the_edges": "Against the vacuum beside each face. The film's own edges are its last filled and first empty levels, wherever in the film they lie. The crystal's edges are those of the bulk, placed by the mean potential at the middle layers' cations, so they leave out surface states and confinement.", "the_film's_own_edges": {"r²SCAN+rVV10": {"top": {"ionisation_energy": 7.12, "electron_affinity": 4.7}, "bottom": {"ionisation_energy": 7.12, "electron_affinity": 4.7}, "gap": 2.43}, "one-shot HSE06": {"top": {"ionisation_energy": 7.98, "electron_affinity": 4.39}, "bottom": {"ionisation_energy": 7.98, "electron_affinity": 4.39}, "gap": 3.59}}, "the_crystal's_edges": {"r²SCAN+rVV10": {"top": {"ionisation_energy": 7.84, "electron_affinity": 4.35}, "bottom": {"ionisation_energy": 7.84, "electron_affinity": 4.35}, "gap": 3.49}, "one-shot HSE06": {"top": {"ionisation_energy": 8.62, "electron_affinity": 4.05}, "bottom": {"ionisation_energy": 8.62, "electron_affinity": 4.05}, "gap": 4.57}}}, "r²SCAN+rVV10_structure": {"about": "Coordinations are Hoppe's effective ones, with their weighted bond lengths. An anion's charge is Bader's, with its hydrogens'. A face's anions are those down to 1.2 Å under its outer layer of cations.", "space_group_within_0.05_A": "P-1", "its_cut_leaves_two_like_faces": true, "the_crystal": {"coordination": 5.7, "bond_A": 1.984, "bader_charge_e": 1.97, "anions": ["6 O on 4 cations at 2.00 Å, -1.32 e"]}, "layers_of_cations_from_the_top": {"coordination": [3.8, 5.1, 5.5, 5.6, 5.8, 5.6, 5.5, 5.1, 3.8], "bond_A": [1.876, 1.976, 1.971, 1.983, 1.985, 1.983, 1.971, 1.976, 1.877], "bader_charge_e": [1.87, 1.95, 1.97, 1.97, 1.98, 1.97, 1.97, 1.95, 1.87]}, "spacings_between_them_A": [1.205, 1.612, 1.379, 1.459, 1.459, 1.379, 1.611, 1.205], "their_changes_from_the_crystal's_percent": [-16.4, 11.9, -4.2, 1.3, 1.3, -4.2, 11.8, -16.4], "each_face's_anions_and_any_foreign_ones_inside": {"top": ["2 O on 2 cations at 1.83 Å, -1.23 e", "4 O on 3 cations at 1.95 Å, -1.24 e", "1 O on 4 cations at 2.01 Å, -1.32 e"], "bottom": ["2 O on 2 cations at 1.83 Å, -1.23 e", "4 O on 3 cations at 1.95 Å, -1.24 e", "1 O on 4 cations at 2.01 Å, -1.32 e"]}, "cell_A": [[4.991, 0.0, 0.0], [0.0, 13.437, 0.0], [0.0, 0.0, 27.1]], "fractional_positions": {"O": "0.4007 0.4701 0.7410; 0.8115 0.9069 0.7249; 0.7321 0.2452 0.7215; 0.3072 0.7201 0.7204; 0.1407 0.0950 0.7120; 0.8653 0.5861 0.7026; 0.3087 0.2681 0.6697; 0.6898 0.0812 0.6625; 0.3253 0.9115 0.6607; 0.6941 0.7506 0.6578; 0.3065 0.5786 0.6527; 0.6775 0.4141 0.6521; 0.1567 0.0867 0.6155; 0.7982 0.9193 0.6091; 0.8332 0.2477 0.6052; 0.1971 0.4172 0.6048; 0.8390 0.5800 0.6031; 0.1634 0.7479 0.6025; 0.3464 0.9154 0.5605; 0.2941 0.2502 0.5557; 0.6447 0.4140 0.5548; 0.6472 0.0832 0.5521; 0.7030 0.7508 0.5498; 0.3449 0.5839 0.5434; 0.8486 0.2498 0.5066; 0.1955 0.0824 0.5038; 0.1559 0.7507 0.5037; 0.8438 0.9159 0.4964; 0.8041 0.5842 0.4962; 0.1509 0.4167 0.4934; 0.6547 0.0827 0.4566; 0.2965 0.9158 0.4503; 0.3524 0.5833 0.4479; 0.3549 0.2525 0.4452; 0.7055 0.4163 0.4443; 0.6531 0.7511 0.4395; 0.8362 0.9187 0.3975; 0.1605 0.0866 0.3969; 0.8025 0.2493 0.3952; 0.1664 0.4188 0.3948; 0.2013 0.7472 0.3910; 0.8429 0.5799 0.3845; 0.3221 0.2525 0.3478; 0.6932 0.0880 0.3473; 0.3054 0.9160 0.3422; 0.6742 0.7551 0.3394; 0.3099 0.5854 0.3375; 0.6910 0.3985 0.3303; 0.1343 0.0805 0.2974; 0.8590 0.5716 0.2880; 0.6924 0.9465 0.2796; 0.2676 0.4214 0.2785; 0.1878 0.7597 0.2752; 0.5990 0.1965 0.2590", "Ga": "0.4955 0.5922 0.7131; 0.5353 0.3630 0.7109; 0.5310 0.8326 0.7057; 0.4684 0.1502 0.7050; 0.9847 0.9733 0.6743; 0.0384 0.6972 0.6667; 0.9770 0.1883 0.6644; 0.9890 0.4948 0.6515; 0.4899 0.0165 0.6098; 0.4916 0.3130 0.6069; 0.5129 0.8071 0.6035; 0.4986 0.5222 0.5988; 0.9981 0.1410 0.5577; 0.9971 0.8582 0.5554; 0.9963 0.3551 0.5520; 0.0004 0.6475 0.5502; 0.4989 0.1881 0.5043; 0.4990 0.9786 0.5031; 0.5005 0.6879 0.4969; 0.5007 0.4784 0.4957; 0.9992 0.0190 0.4498; 0.0033 0.3114 0.4480; 0.0024 0.8083 0.4446; 0.0015 0.5255 0.4423; 0.5010 0.1443 0.4012; 0.4867 0.8595 0.3965; 0.5080 0.3536 0.3931; 0.5097 0.6500 0.3902; 0.0106 0.1718 0.3485; 0.0227 0.4783 0.3356; 0.9612 0.9694 0.3334; 0.0148 0.6933 0.3258; 0.5313 0.5164 0.2950; 0.4685 0.8340 0.2943; 0.4643 0.3036 0.2891; 0.5041 0.0744 0.2869"}}, "run_times": ["a crystal's r²SCAN+rVV10 relaxation in VASP, with steps from PET-MAD, 2 runs (10 atoms): 616 to 629 s each on 16 vCPUs (AMD EPYC).", "a search of the faces with the learned potential PET-MAD, 4 runs (90 atoms): 183 to 616 s each on 16 vCPUs (AMD EPYC, Intel Xeon).", "a film's r²SCAN+rVV10 relaxation in VASP, with steps from PET-MAD, 8 runs (90 atoms): 1,015 to 2,638 s each on 32 vCPUs (AMD EPYC, Intel Xeon).", "relaxations with the learned potential PET-MAD, 4 runs (90 atoms): 29 to 76 s each on 8 vCPUs (AMD EPYC, Intel Xeon).", "a film's single points in VASP, in r²SCAN+rVV10, r²SCAN, PBEsol and the LDA, with Bader's charges by critic2 (90 atoms): 3,607 s on 32 vCPUs (AMD EPYC).", "a film's one-shot HSE06 single point in VASP, after one in r²SCAN+rVV10 (90 atoms): 4,290 s on 32 vCPUs (AMD EPYC).", "a crystal's single points in VASP, in r²SCAN+rVV10, r²SCAN, PBEsol and the LDA, with Bader's charges by critic2 (10 atoms): 766 s on 8 vCPUs (Intel Xeon).", "a crystal's one-shot HSE06 single point in VASP, after one in r²SCAN+rVV10, 3 runs (10 atoms): 357 to 2,073 s each on 16 vCPUs (AMD EPYC, Intel Xeon).", "a crystal's single points in VASP, in r²SCAN+rVV10, r²SCAN, PBEsol and the LDA, with Bader's charges by critic2, 2 runs (10 atoms): 281 to 400 s each on 16 vCPUs (AMD EPYC, Intel Xeon)."]}